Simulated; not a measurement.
{"formula": "MnPd7", "space_group": "Fm-3m", "property": "relaxed structure and formation energy", "method": {"name": "r²SCAN", "program": "dft", "known_error": "On magnetic metals in our tests, it missed measured formation enthalpies by 0.08 eV per atom and volumes by 2% on average. Its competing phases and elements may have used one too. Put on one zero, their energies agreed within 0.13 meV per atom in nine of ten, but about one magnetic run in fifty ended in another state."}, "notes": ["A learned potential took the relaxation's first steps, and DFT finished it. No distortion of lower symmetry was looked for, except any that an order of spins or orbitals brings, so the crystal may be unstable against one.", "The hull is built from a list of measured and predicted phases of these elements, in the same method. Most of those were relaxed by a learned potential and then loosely by DFT, which in a few left the potential's cell as it was.", "In our tests the cohesive energies of 22 transition metals missed by 0.4 eV per atom on average, and a compound carries its elements' errors in proportion.", "The states at the Fermi level are averaged over about 0.1 eV.", "A label such as Pd1 counts that element's sites, in the structure's order.", "r²SCAN can give a metal moments that are too large, or that the real one lacks, and can choose the wrong order."], "values": {"formation_energy_eV_per_atom": -0.198, "energy_above_hull_meV_per_atom": 0, "cohesive_energy_eV_per_atom": 4.19, "band_gap_eV": 0.0, "states_at_fermi_level_per_eV_per_atom": 1.1, "unenhanced_sommerfeld_coefficient_mJ_per_K2_per_mol_of_atoms": 2.58, "density_g_per_cm3": 11.13, "volume_Å3_per_atom": 14.92, "magnetic_order": "ferromagnetic", "kind_of_order_is_decided_in_this_method": true, "net_moment_μB_per_formula_unit": 6.43, "dimensions_of_bonding": 3, "is_polar": false, "nearest_neighbours_Å": {"Mn–Pd": 2.76, "Pd–Pd": 2.76}, "neighbours": {"Mn": "12 Pd at 2.76 Å [cuboctahedron]", "Pd1": "12 Pd at 2.76 Å [cuboctahedron]", "Pd2": "2 Mn at 2.76 Å and 10 Pd at 2.76 Å [cuboctahedron]"}, "lowest_mixture_of_other_formulas": [{"formula": "MnPd9", "space_group": "P4/m", "share_of_atoms": 0.625, "formation_energy_eV_per_atom": -0.159, "structure_is_from": "our own calculations"}, {"formula": "MnPd5", "space_group": "Cmmm", "share_of_atoms": 0.375, "formation_energy_eV_per_atom": -0.261, "structure_is_by_analogy": true}], "energy_above_that_mixture_meV_per_atom": -1}, "structure": {"cell": {"a": 7.816}, "sites": [["Mn", "4a", 0, 0, 0], ["Pd", "4b", 0.5, 0.5, 0.5], ["Pd", "24d", 0, 0.25, 0.25]], "relaxed_in": "r²SCAN", "before_relaxation": {"source": "a calculated one from the Open Quantum Materials Database", "space_group": "Fm-3m", "cell": {"a": 7.885}, "sites": [["Mn", "4a", 0, 0, 0], ["Pd", "4b", 0.5, 0.5, 0.5], ["Pd", "24d", 0, 0.25, 0.25]]}}, "notes_on_the_results": {"notes": ["The formation energy is relative to antiferromagnetic δ-Mn (lower in r²SCAN than its usual form) and fcc Pd (ferromagnetic in r²SCAN, unlike the real metal; the moments lower it by about 10 meV per atom).", "Another structure of this formula, one built by analogy with a form of Mg₂MnPd₅, in space group Cmmm, lies 5 meV per atom above the crystal, which counts as a tie, and has nearly the same volume.", "The relaxed crystal is itself among the listed phases, one from OQMD."]}, "run_times": {"relaxation_and_ground_state": ["The learned potential PET-OMat, first guess at the structure, which DFT may not use (8 atoms): 6 s on 4 vCPUs (Intel Xeon).", "r²SCAN single point, 7 runs (spin-polarised): from 5 s (8 atoms, 8×8×8 k-mesh, light settings) to 2.3 min (16 atoms, 392 k-points) on 4 vCPUs, summing to 4.3 min.", "r²SCAN single point, 2 runs (16 atoms, spin-polarised, light settings): 8 s (256 k-points) and 18 s (216 k-points) on 16 vCPUs (AMD EPYC).", "r²SCAN relaxation (8 atoms, 7×7×7 k-mesh, spin-polarised, 5 steps): 11 s on 4 vCPUs (Intel Xeon 6975P-C).", "r²SCAN single point (8 atoms, 7×7×7 k-mesh, spin-polarised, light settings): 14 s on 4 vCPUs (AMD EPYC 9R45).", "r²SCAN single point with band energies (8 atoms, 9×9×9 k-mesh, bands at 72 k-points, spin-polarised): 3 s on one H100 GPU.", "Together these used 26 vCPU-minutes and 3 s of an H100."]}}